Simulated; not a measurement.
{"material": "amorphous P₁₀Te₉₀", "family": "selector and phase-change alloys", "design": {"base": "Te", "second": "P", "second_percent": 10, "third": null, "third_percent": 0, "fourth": null, "fourth_percent": 0}, "nominal_atomic_percent": {"P": 10.0, "Te": 90.0}, "method": "One cell of this glass, which learned potentials quenched from the melt and DFT then relaxed. One cell's values scatter about the glass's. The melts were cooled under a load, which was chosen to bring six trial glasses near their measured densities. So fast a quench leaves more disorder than a real glass has, and the composition may really crystallise or unmix. VASP then calculated the cells in r²SCAN+rVV10 at one k-point, without spin. A cell counts as relaxed if no force is over 0.15 eV/Å. A learned potential proposes how the ions follow a strain or a field, and directions in which it slides are pinned. That can leave one cell's modulus a fifth too high. The moduli are Voigt's averages, an upper bound. Neighbours are counted within 0.4 Å of the sum of their covalent radii but not across four-membered rings, and their means are over the atoms. The mean bond length averages each kind of bond's median. The formation energy is from the elements' crystals and molecules, whose runs had their own cutoff and k-meshes, with no correction. The electrons' responses are plain r²SCAN's. The spectrum is of independent electrons on a finer mesh, with the empty bands raised by HSE06's shift. Tauc's line is fitted where α is 100,000 to 400,000 per cm. The index is at 1550 nm, from that spectrum alone. The index leaves out the defects' absorption, below the Tauc gap or under 0.25 eV in r²SCAN. A nearly gapless cell's index can be a fifth from the others'.", "check_against_measurements": {"summary": "Against measurements on chalcogenide films and glasses, this method's mean error, and its root-mean-square error in a change, were: density 3% low and 4% (32 cases, and 1 with no value); Young's modulus 14% low and 20% (32 cases); index 7% high and 11% (18 cases); dielectric constant κ 4% high and 24% (8 cases, and 2 with no value); Tauc gap 22% low and 29% (27 cases). Over amorphous materials of all sorts, they were 1% high and 2% for 50 bond lengths, and 1% high and 13% for 53 coordination numbers. Between like materials the Tauc gap did no better than predicting no change. There were too few cases to judge dielectric constant κ. No formation energy or thermal conductivity was compared.", "properties": {"density": {"bar": "met", "least_change_taken_as_resolved": "10%"}, "Young's modulus": {"bar": "missed, with an error in a change of 20%, against a bar of 13% and 44% for predicting no change", "least_change_taken_as_resolved": "22%"}, "refractive index": {"bar": "missed, with an error in a change of 11%, against a bar of 3.5% and 22% for predicting no change", "least_change_taken_as_resolved": "13%"}, "mean bond length": {"bar": "missed, with an error in a change of 2.7% among films, against a bar of 2% and 22% for predicting no change", "least_change_taken_as_resolved": "4%"}, "mean coordination number": {"bar": "missed, with an error in a change of 13% (15% among films), against a bar of 10% and 69% for predicting no change", "least_change_taken_as_resolved": "17%"}}, "failed": {"Tauc gap, between like materials": "an error in a change of 29%, against a bar of 9% and 24% for predicting no change"}}, "atoms_in_the_cell": {"P": 10, "Te": 90}, "density_g_per_cm3": 5.556, "youngs_modulus_gpa": 20.467, "mean_coordination": 2.52, "mean_bond_length_angstrom": 2.798, "formation_energy_ev_per_atom": 0.138, "bulk_modulus_gpa": 19.281, "shear_modulus_gpa": 7.734, "failures": [], "structure_from_the_learned_potential": {"cubic_cell_side_angstrom": 15.084, "positions_angstrom": {"P": [[11.484, 5.626, 14.54], [13.844, 8.521, 1.4], [13.767, 5.721, 12.025], [14.14, 3.406, 14.028], [13.961, 10.077, 14.944], [13.697, 5.635, 14.282], [11.454, 3.605, 11.973], [11.563, 5.827, 11.619], [11.271, 3.46, 14.177], [13.72, 3.441, 11.831]], "Te": [[9.241, 3.155, 5.736], [5.53, 2.176, 13.96], [11.267, 5.819, 1.942], [6.43, 11.394, 15.004], [5.944, 1.686, 11.066], [12.361, 7.002, 5.315], [1.83, 7.589, 13.887], [2.529, 5.403, 5.408], [11.29, 10.157, 5.431], [4.459, 11.455, 1.998], [7.976, 5.264, 10.877], [14.933, 10.133, 11.085], [12.365, 11.547, 8.685], [2.21, 14.84, 14.067], [3.307, 14.884, 8.121], [9.602, 9.468, 13.971], [2.628, 0.482, 11.422], [14.968, 5.493, 8.702], [14.64, 14.217, 10.998], [3.417, 2.611, 8.214], [3.906, 8.722, 4.872], [6.17, 14.473, 14.627], [7.906, 7.369, 14.643], [13.21, 13.883, 5.141], [12.416, 1.335, 4.323], [10.141, 12.498, 7.268], [2.952, 2.556, 5.277], [6.886, 11.937, 5.367], [8.756, 2.954, 2.042], [2.164, 9.163, 8.078], [2.035, 3.307, 11.194], [5.224, 4.643, 11.069], [8.828, 10.588, 11.537], [4.814, 10.642, 12.843], [11.831, 0.621, 9.364], [4.85, 11.539, 7.231], [15.019, 13.239, 1.42], [1.599, 3.843, 13.858], [8.646, 2.53, 11.027], [8.215, 6.06, 3.618], [5.399, 5.538, 1.64], [8.746, 2.911, 14.277], [11.834, 8.517, 9.155], [4.056, 14.499, 2.14], [5.693, 7.792, 8.073], [11.385, 11.958, 2.128], [13.17, 8.818, 12.94], [8.043, 14.066, 12.585], [5.417, 7.575, 10.894], [11.665, 5.615, 9.104], [5.149, 7.778, 14.132], [14.152, 10.558, 5.517], [1.383, 11.68, 8.819], [0.641, 14.645, 7.243], [11.39, 8.715, 1.895], [12.016, 0.996, 1.588], [1.439, 10.096, 14.979], [14.395, 4.874, 2.282], [0.888, 12.513, 12.778], [5.588, 2.702, 1.884], [8.638, 0.377, 5.232], [0.245, 9.888, 3.029], [14.758, 8.04, 7.097], [14.482, 0.722, 0.363], [13.776, 4.601, 4.964], [9.32, 14.658, 8.96], [4.466, 14.55, 4.935], [6.835, 5.348, 7.414], [6.113, 1.664, 5.464], [4.106, 8.464, 2.091], [8.646, 12.001, 2.482], [12.29, 2.479, 7.304], [8.532, 0.079, 2.447], [8.033, 8.843, 2.848], [12.163, 12.857, 11.147], [9.096, 8.707, 9.547], [2.69, 2.432, 2.173], [6.721, 12.264, 9.24], [0.667, 14.111, 3.975], [11.679, 12.391, 14.406], [2.662, 5.702, 8.249], [15.069, 2.349, 7.902], [8.198, 9.472, 5.622], [2.202, 8.419, 11.128], [9.628, 6.242, 6.255], [10.321, 14.788, 14.051], [2.736, 11.263, 4.732], [5.666, 5.612, 4.739], [2.153, 5.265, 2.136], [5.027, 13.014, 11.254]]}}, "structure_relaxed_by_dft": {"cubic_cell_side_angstrom": 15.218, "positions_angstrom": {"P": [[11.658, 5.593, 14.606], [13.944, 8.644, 1.259], [13.836, 6.086, 12.128], [14.585, 3.698, 14.031], [13.912, 10.241, 14.968], [13.863, 5.809, 14.391], [11.834, 3.603, 12.069], [11.652, 5.807, 11.727], [11.469, 3.435, 14.249], [14.079, 3.812, 11.897]], "Te": [[9.405, 3.174, 5.916], [5.652, 2.49, 14.182], [11.304, 5.726, 1.882], [6.228, 11.732, 14.719], [6.097, 2.15, 10.96], [12.524, 6.702, 5.835], [1.688, 7.724, 13.946], [2.707, 5.061, 5.5], [11.535, 10.196, 5.657], [4.456, 11.726, 1.84], [8.13, 5.539, 11.886], [14.791, 10.385, 10.918], [12.29, 11.753, 9.071], [2.085, 14.85, 14.295], [2.326, 14.332, 8.139], [9.517, 9.16, 13.902], [2.215, 0.37, 11.633], [0.215, 5.386, 8.78], [14.328, 14.691, 11.358], [3.326, 1.729, 8.312], [4.003, 8.756, 4.729], [6.19, 14.731, 14.49], [7.585, 7.281, 14.675], [13.816, 13.949, 5.234], [12.668, 1.226, 4.359], [10.421, 12.74, 7.163], [2.967, 2.21, 5.413], [7.022, 11.951, 5.154], [8.847, 2.908, 1.754], [2.439, 8.982, 8.055], [2.378, 3.223, 11.288], [5.359, 4.985, 11.458], [8.599, 10.363, 11.608], [4.375, 11.425, 12.609], [11.625, 0.957, 9.452], [5.129, 11.724, 7.252], [14.977, 13.536, 1.509], [1.863, 4.288, 13.798], [8.741, 2.961, 10.764], [8.609, 5.608, 4.246], [5.55, 5.532, 2.091], [8.875, 3.143, 14.204], [11.977, 8.597, 9.395], [3.844, 14.461, 2.092], [5.858, 8.054, 8.436], [11.452, 11.978, 2.376], [12.946, 9.109, 12.993], [8.266, 14.439, 12.674], [5.215, 7.987, 11.437], [12.124, 5.727, 9.214], [4.758, 7.784, 14.396], [14.411, 10.383, 5.515], [1.027, 11.361, 8.507], [14.725, 14.611, 8.109], [11.522, 8.658, 1.926], [12.216, 1.353, 1.637], [1.254, 10.345, 14.863], [14.362, 5.261, 2.173], [0.639, 12.573, 12.512], [5.73, 2.682, 1.825], [8.915, 0.349, 5.025], [0.16, 10.038, 2.846], [15.051, 7.886, 6.894], [14.736, 0.878, 0.342], [13.776, 4.465, 4.815], [9.268, 14.966, 8.672], [4.91, 14.31, 4.823], [6.763, 5.541, 7.989], [6.285, 1.425, 5.372], [5.504, 8.632, 2.404], [8.682, 12.13, 2.357], [12.451, 2.671, 7.366], [8.671, 15.074, 2.259], [8.349, 8.495, 3.259], [11.804, 13.319, 11.363], [9.168, 8.619, 9.497], [2.669, 2.563, 2.352], [7.041, 12.461, 9.176], [1.083, 14.23, 3.838], [11.828, 12.63, 14.852], [2.98, 5.603, 8.211], [15.135, 2.449, 8.209], [8.459, 9.517, 5.825], [2.329, 8.291, 11.134], [9.593, 6.08, 6.887], [10.511, 15.044, 14.248], [2.953, 11.322, 4.576], [5.781, 5.431, 4.99], [1.997, 5.239, 2.103], [5.06, 13.423, 10.888]]}}, "run_times": ["melt and quench on a learned NEP in LAMMPS, and an anneal on PET-MAD-S 1.6, 6 runs (100 atoms): 1,084 to 1,368 s each on 4 vCPUs (AMD EPYC).", "r²SCAN+rVV10 relaxation in VASP, 6 runs (100 atoms): 1,419 to 3,103 s each on 16 vCPUs (AMD EPYC, Intel Xeon).", "a step, with no result, 4 runs: 63 to 153 s each on 16 vCPUs (AMD EPYC, Intel Xeon).", "r²SCAN+rVV10 elastic constants in VASP, 5 runs (100 atoms): 1,544 to 4,455 s each on 16 vCPUs (AMD EPYC).", "HSE06 levels in VASP, 4 runs (100 atoms): 204 to 353 s each on 16 vCPUs (AMD EPYC, Intel Xeon).", "r²SCAN optical spectrum in VASP, 4 runs (100 atoms): 507 to 1,051 s each on 16 vCPUs (AMD EPYC, Intel Xeon).", "r²SCAN+rVV10 elastic constants in VASP, with no result: 325 s on 16 vCPUs (AMD EPYC)."]}